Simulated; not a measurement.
{"material": "amorphous C₄₀Si₃₁H₂₉ at 1.736 g/cm³", "family": "covalent amorphous films", "design": {"base": "C", "second": "H", "second_percent": 29, "third": "Si", "third_percent": 31, "fourth": null, "fourth_percent": 0, "packing": 73}, "nominal_atomic_percent": {"C": 40.0, "H": 29.0, "Si": 31.0}, "method": "One cell of this glass, which learned potentials quenched from the melt and DFT then relaxed. One cell's values scatter about the glass's. Springs hindered gas molecules from forming while it was hot, and where there is Si they also hinder any O from bonding to C or H. The density is an input. So fast a quench leaves far more dangling bonds than a real film has, and the composition may really crystallise or unmix. VASP then calculated the cells in r²SCAN+rVV10 at one k-point, without spin. A cell counts as relaxed if no force is over 0.15 eV/Å. A learned potential proposes how the ions follow a strain or a field, and directions in which it slides are pinned. That can leave one cell's modulus a fifth too high. The moduli are Voigt's averages, an upper bound. Neighbours are counted within 0.4 Å of the sum of their covalent radii but not across four-membered rings, and their means are over the atoms other than hydrogen. The mean bond length averages each kind of bond's median, and leaves out bonds to hydrogen. The formation energy is from the elements' crystals and molecules, whose runs had their own cutoff and k-meshes, with no correction. The electrons' responses are plain r²SCAN's. The spectrum is of independent electrons on a finer mesh, with the empty bands raised by HSE06's shift. The index is at 633 nm, from ε∞ in a finite field, with that spectrum's dispersion. A defect's absorption can pull a cell's index below √ε∞.", "check_against_measurements": {"summary": "Against measurements on deposited films, at their measured densities, this method's mean error, and its root-mean-square error in a change, were: Young's modulus 15% high and 31% (9 cases, and 4 with no value); index 31% high and 76% (10 cases, and 7 with no value); dielectric constant κ 4% low and 23% (13 cases, and 1 with no value). Over amorphous materials of all sorts, they were 1% high and 2% for 50 bond lengths, and 1% high and 13% for 53 coordination numbers. The index did no better than predicting no change. No formation energy or thermal conductivity was compared.", "properties": {"Young's modulus": {"bar": "missed, with an error in a change of 31%, against a bar of 22% and 143% for predicting no change", "least_change_taken_as_resolved": "37%"}, "dielectric constant κ": {"bar": "missed, with an error in a change of 23%, against a bar of 15% and 40% for predicting no change", "least_change_taken_as_resolved": "27%"}, "mean bond length": {"bar": "missed, with an error in a change of 2.7% among films, against a bar of 2% and 22% for predicting no change", "least_change_taken_as_resolved": "4%"}, "mean coordination number": {"bar": "missed, with an error in a change of 13% (15% among films), against a bar of 10% and 69% for predicting no change", "least_change_taken_as_resolved": "17%"}}, "failed": {"refractive index": "an error in a change of 76%, against a bar of 3.5% and 18% for predicting no change"}}, "atoms_in_the_cell": {"C": 49, "H": 36, "Si": 38}, "density_g_per_cm3": 1.736, "youngs_modulus_gpa": 76.244, "mean_coordination": 3.839, "mean_bond_length_angstrom": 1.891, "formation_energy_ev_per_atom": 0.106, "pressure_gpa": -4.756, "bulk_modulus_gpa": 33.774, "shear_modulus_gpa": 33.924, "electronic_dielectric_constant": 4.564, "hse06_gap_between_levels_at_gamma_ev": 1.165, "failures": [], "structure_from_the_learned_potential": {"cubic_cell_side_angstrom": 11.741, "positions_angstrom": {"C": [[1.38, 8.262, 5.954], [5.269, 1.644, 10.946], [6.554, 1.329, 8.12], [2.02, 2.055, 4.513], [2.214, 7.593, 1.598], [9.705, 3.261, 6.8], [2.532, 8.568, 9.807], [11.164, 3.49, 10.748], [0.696, 6.292, 11.101], [4.848, 3.879, 9.039], [11.003, 2.176, 4.266], [4.547, 3.501, 3.75], [2.486, 3.944, 11.218], [3.738, 9.543, 5.243], [3.795, 6.429, 10.554], [3.156, 1.53, 8.735], [11.218, 6.945, 2.203], [6.465, 4.082, 6.343], [2.418, 10.659, 7.619], [0.542, 4.4, 5.603], [9.133, 4.711, 4.527], [4.849, 1.338, 5.955], [4.843, 6.511, 7.74], [0.725, 11.04, 4.992], [2.898, 11.233, 11.09], [1.438, 4.469, 8.456], [3.471, 3.882, 6.556], [11.599, 8.48, 8.59], [3.164, 6.146, 4.594], [11.73, 6.829, 3.687], [3.959, 10.625, 8.074], [0.365, 1.462, 7.216], [10.639, 6.765, 6.47], [0.118, 0.534, 0.598], [10.188, 8.196, 6.008], [9.529, 1.197, 9.513], [10.084, 3.521, 7.964], [7.933, 1.732, 5.123], [4.177, 7.668, 7.103], [11.111, 3.784, 0.54], [1.804, 5.909, 7.803], [7.41, 7.022, 5.915], [1.278, 4.647, 2.547], [2.306, 2.474, 11.606], [0.539, 11.358, 9.416], [11.667, 10.221, 4.24], [0.084, 9.302, 11.695], [9.505, 10.912, 7.755], [7.81, 3.588, 10.112]], "H": [[7.673, 4.596, 9.7], [7.64, 7.026, 6.988], [7.723, 3.715, 11.2], [2.065, 4.072, 2.053], [4.153, 9.964, 4.331], [9.96, 7.547, 10.658], [5.334, 2.231, 0.131], [3.892, 3.473, 2.877], [2.476, 4.559, 0.382], [9.953, 6.316, 7.197], [5.028, 0.496, 5.272], [2.261, 1.415, 3.649], [7.465, 1.62, 4.137], [6.207, 9.622, 6.785], [5.687, 6.773, 8.387], [6.38, 7.371, 5.838], [5.493, 3.024, 3.486], [10.79, 0.308, 0.646], [8.328, 0.739, 5.374], [10.143, 7.121, 2.131], [10.742, 1.579, 3.382], [8.776, 7.841, 3.687], [10.812, 9.695, 0.145], [2.708, 2.304, 0.879], [5.78, 0.702, 11.174], [3.355, 11.032, 0.331], [10.836, 10.633, 3.668], [9.056, 4.81, 3.436], [8.015, 9.609, 5.085], [0.507, 0.411, 1.617], [5.109, 9.623, 10.479], [7.5, 11.026, 9.657], [3.049, 8.238, 1.9], [9.65, 0.737, 10.507], [10.223, 3.448, 1.089], [4.715, 7.02, 10.585]], "Si": [[4.939, 5.268, 4.21], [3.399, 1.266, 10.597], [8.56, 8.236, 5.1], [3.091, 3.314, 8.265], [10.806, 0.305, 8.46], [0.948, 11.019, 11.176], [11.405, 7.844, 10.462], [1.276, 9.674, 8.832], [9.418, 2.905, 5.026], [3.782, 9.983, 9.906], [6.55, 2.203, 6.356], [0.53, 8.459, 1.614], [2.045, 10.06, 5.916], [1.677, 0.538, 8.208], [0.885, 4.623, 10.226], [10.9, 5.618, 5.017], [2.318, 7.258, 11.354], [7.389, 5.25, 5.321], [1.849, 6.3, 3.181], [3.163, 7.763, 5.544], [8.141, 0.184, 8.659], [0.101, 5.409, 1.161], [2.252, 5.165, 6.049], [0.534, 1.134, 5.339], [4.666, 0.678, 7.756], [0.441, 2.276, 0.055], [0.762, 3.396, 4.032], [0.53, 7.241, 7.318], [11.699, 8.412, 4.762], [0.233, 3.411, 7.279], [10.217, 9.325, 7.523], [6.201, 2.571, 9.539], [4.738, 9.422, 6.862], [3.17, 7.015, 8.672], [5.047, 4.713, 7.324], [3.991, 4.669, 10.415], [9.618, 3.017, 9.72], [3.69, 2.611, 5.216]]}}, "structure_relaxed_by_dft": {"cubic_cell_side_angstrom": 11.741, "positions_angstrom": {"C": [[1.359, 8.26, 5.875], [5.193, 1.632, 10.968], [6.546, 1.305, 8.193], [2.088, 2.072, 4.495], [2.155, 7.604, 1.606], [10.052, 3.325, 6.885], [2.613, 8.479, 9.779], [11.124, 3.501, 10.662], [0.72, 6.285, 11.076], [4.816, 3.901, 9.058], [11.066, 2.176, 4.233], [4.558, 3.548, 3.705], [2.413, 3.941, 11.15], [3.692, 9.594, 5.163], [3.964, 6.365, 10.996], [3.162, 1.535, 8.68], [11.152, 6.921, 2.141], [6.599, 4.08, 6.523], [2.441, 10.645, 7.596], [0.604, 4.403, 5.515], [9.188, 4.677, 4.626], [4.927, 1.384, 5.956], [4.813, 6.562, 7.786], [0.696, 11.043, 5.003], [2.88, 11.198, 11.037], [1.413, 4.473, 8.369], [3.54, 3.932, 6.52], [11.628, 8.471, 8.543], [3.092, 6.175, 4.496], [11.673, 6.815, 3.635], [3.989, 10.621, 8.031], [0.383, 1.475, 7.187], [10.633, 6.753, 6.445], [0.099, 0.52, 0.562], [10.174, 8.187, 5.984], [9.5, 1.194, 9.536], [9.697, 3.598, 8.046], [8.074, 1.736, 5.298], [4.138, 7.695, 6.992], [11.086, 3.767, 0.479], [1.791, 5.919, 7.713], [7.427, 7.018, 5.962], [1.253, 4.64, 2.474], [2.249, 2.457, 11.527], [0.545, 11.35, 9.38], [11.596, 10.236, 4.246], [0.087, 9.297, 11.644], [9.512, 10.903, 7.79], [7.711, 3.53, 10.289]], "H": [[7.568, 4.588, 10.026], [7.636, 7.125, 7.038], [7.616, 3.488, 11.385], [2.054, 4.095, 1.965], [4.068, 10.067, 4.257], [9.992, 7.529, 10.6], [5.218, 2.232, 0.152], [3.89, 3.422, 2.842], [2.395, 4.518, 0.337], [9.959, 6.286, 7.177], [5.134, 0.55, 5.267], [2.345, 1.397, 3.656], [7.624, 1.653, 4.294], [6.197, 9.619, 6.64], [5.665, 6.911, 8.385], [6.38, 7.299, 5.828], [5.531, 3.117, 3.438], [10.79, 0.229, 0.672], [8.454, 0.731, 5.538], [10.072, 7.094, 2.07], [10.757, 1.563, 3.374], [8.729, 7.768, 3.661], [10.81, 9.711, 0.053], [2.645, 2.293, 0.81], [5.712, 0.692, 11.209], [3.347, 11.024, 0.282], [10.78, 10.658, 3.654], [9.009, 4.748, 3.54], [7.99, 9.587, 5.021], [0.539, 0.452, 1.571], [5.15, 9.661, 10.465], [7.5, 10.962, 9.682], [2.993, 8.228, 1.952], [9.638, 0.736, 10.532], [10.173, 3.432, 0.99], [4.782, 7.041, 10.749]], "Si": [[4.832, 5.386, 4.044], [3.353, 1.246, 10.552], [8.549, 8.212, 5.073], [3.111, 3.331, 8.23], [10.792, 0.303, 8.477], [0.933, 10.987, 11.152], [11.445, 7.845, 10.44], [1.307, 9.65, 8.809], [9.563, 2.887, 5.104], [3.813, 9.952, 9.867], [6.628, 2.205, 6.469], [0.461, 8.562, 1.69], [2.0, 10.052, 5.888], [1.686, 0.523, 8.179], [0.88, 4.637, 10.167], [10.928, 5.624, 4.985], [2.379, 7.196, 11.454], [7.558, 5.206, 5.544], [1.78, 6.321, 3.103], [3.135, 7.793, 5.434], [8.13, 0.146, 8.694], [0.06, 5.415, 1.106], [2.285, 5.195, 5.977], [0.586, 1.125, 5.298], [4.681, 0.678, 7.744], [0.386, 2.263, 11.715], [0.817, 3.392, 3.95], [0.525, 7.251, 7.242], [11.672, 8.438, 4.676], [0.339, 3.391, 7.124], [10.264, 9.326, 7.471], [6.133, 2.565, 9.59], [4.718, 9.437, 6.757], [3.157, 7.082, 8.502], [5.096, 4.758, 7.373], [3.971, 4.725, 10.457], [9.488, 3.011, 9.793], [3.763, 2.644, 5.19]]}}, "run_times": ["melt and quenches on learned NEPs in LAMMPS, and an anneal on PET-MAD-S 1.6, 6 runs (123 to 125 atoms): 6,672 to 6,841 s each on 4 vCPUs (AMD EPYC).", "r²SCAN+rVV10 relaxation in VASP, 6 runs (123 to 125 atoms): 495 to 2,751 s each on 16 vCPUs (AMD EPYC, Intel Xeon).", "r²SCAN response to a field in VASP, 2 runs (123 to 125 atoms): 1,562 to 3,911 s each on 16 vCPUs (AMD EPYC).", "r²SCAN response to a field in VASP (again, by damped steps, as the Born charges had missed their sum rule), with no result: 8,388 s on 16 vCPUs (AMD EPYC).", "r²SCAN+rVV10 elastic constants in VASP, 6 runs (123 to 125 atoms): 1,170 to 3,587 s each on 16 vCPUs (AMD EPYC, Intel Xeon).", "HSE06 levels in VASP, 4 runs (123 to 125 atoms): 92 to 792 s each on 16 vCPUs (AMD EPYC).", "r²SCAN optical spectrum in VASP, 4 runs (123 to 125 atoms): 449 to 605 s each on 16 vCPUs (AMD EPYC, Intel Xeon).", "r²SCAN response to a field in VASP (again, by damped steps, as the Born charges had missed their sum rule) (123 atoms): 4,349 s on 16 vCPUs (AMD EPYC).", "r²SCAN+rVV10 force constants in VASP (123 atoms): 788 s on 16 vCPUs (AMD EPYC).", "r²SCAN response to a field in VASP, with no result, 2 runs: 75 to 135 s each on 16 vCPUs (AMD EPYC, Intel Xeon)."]}